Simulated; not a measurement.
{"formula": "TaRu5", "space_group": "Cmmm", "property": "Mössbauer parameters", "of": {"nucleus": "99Ru"}, "method": {"name": "r²SCAN", "program": "dft", "known_error": "In our tests its isomer shifts missed 11 measured ones by 0.06 mm/s on average, of a range of 1.9."}, "notes": ["The parameters are for atoms at rest. Velocities are for the γ ray of 89.4 keV. The coupling is eQVzz, for the excited level's tabulated quadrupole moment Q of +231 mb (Stone, IAEA, INDC(NDS)-0833, 2021). A site's number counts its element's sites in the structure's order.", "The isomer shift is against Ru metal, from the density at the nucleus by a straight line that is fitted to the measured shifts of 11 sites. Four of those are complex ions, which we calculated in salts of our own choice. We haven't compared this nucleus's calculated couplings with measured ones.", "Spin–orbit coupling is left out, which can move the gradients at and beside Ta. In our tests it moved some heavy elements' by next to nothing, and Bi's in Bi₂Se₃ by over half."], "caution": "The crystal's structure or ground state is in some doubt; see the notes after the results.", "values": {"sites": {"Ru1": {"isomer_shift_mm_per_s": -0.03, "quadrupole_coupling_mm_per_s": -0.34, "Vzz_1e21_V_per_m2": -4.39, "asymmetry": 0.1, "Vzz_axis": "along b"}, "Ru2": {"isomer_shift_mm_per_s": 0.06, "quadrupole_coupling_mm_per_s": -0.17, "Vzz_1e21_V_per_m2": -2.22, "asymmetry": 0.33, "Vzz_axis": "along b"}, "Ru3": {"isomer_shift_mm_per_s": 0.06, "quadrupole_coupling_mm_per_s": -0.06, "Vzz_1e21_V_per_m2": -0.81, "asymmetry": 0.21, "Vzz_axis": "along a"}}, "mean_isomer_shift_mm_per_s": 0.04}, "structure": {"cell": {"a": 3.827, "b": 11.747, "c": 3.807}, "sites": [["Ta", "2a", 0, 0, 0], ["Ru", "2c", 0.5, 0, 0.5], ["Ru", "4i", 0, 0.3251, 0], ["Ru", "4j", 0, 0.173, 0.5]], "relaxed_in": "r²SCAN", "starting_structure": "a calculated one from the Alexandria database"}, "ground_state": {"method": "r²SCAN", "program": "dft", "energy_above_hull_meV_per_atom": 82, "magnetic_order": "none"}, "notes_on_the_results": {"notes": ["By Löwdin's projections, Ru1's d orbitals hold 7.29 electrons, and dxy + dx²−y² − (dxz + dyz)/2 − dz² is +0.06, with z along the axis of Vzz; Ru2's d orbitals hold 7.20 electrons, and dxy + dx²−y² − (dxz + dyz)/2 − dz² is −0.07, with z along the axis of Vzz; Ru3's d orbitals hold 7.21 electrons, and dxy + dx²−y² − (dxz + dyz)/2 − dz² is +0.02, with z along the axis of Vzz. These counts move charge from anions to cations, so they compare only between sites with like neighbours, and to about 0.03 electron. A positive imbalance makes Vzz more positive, but uneven p orbitals, which aren't counted, often outweigh it.", "The remaining notes are on the crystal's structure and ground state.", "Another structure of this formula, one from Alexandria in space group P-62m, lies 7 meV per atom below the crystal."]}, "run_times": {"this_property": ["r²SCAN single point with electric field gradients (6 atoms, 4,500 k-points): 21 s on 16 vCPUs (Intel Xeon).", "r²SCAN single point with electric field gradients (6 atoms, 2,112 k-points): 58 s on 4 vCPUs (Intel Xeon).", "r²SCAN single point (6 atoms, 972 k-points): 52 s on 4 vCPUs (Intel Xeon).", "Together these used 13 vCPU-minutes."]}}